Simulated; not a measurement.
{"formula": "FrRb2PtO2", "space_group": "Pnnm", "property": "refractive index and optical absorption", "method": {"name": "r²SCAN+rVV10 by independent particles, moved to HSE06's gap, without excitons, local fields, phonons or spin–orbit coupling", "program": "dft", "known_error": "We have no test on magnets, and in our tests on 54 other crystals with direct gaps over 1.2 eV, it missed the refractive index measured below the gap by 3% on average."}, "notes": ["Spin–orbit coupling, which is left out, may change the gap and this spectrum.", "The onsets share the error of HSE06's gap. In our one test on a magnet of a 4d or 5d metal HSE06's gap was about 2 eV wider than the measured one, and in 44 magnetic insulators of 3d metals it missed by 0.7 eV on average.", "The remaining notes are on the crystal's structure and ground state.", "Nearly all the compounds of Fr from which the hull is built are copies of like elements' compounds, so a missing competing phase is likelier than usual.", "Without a U, the gap in r²SCAN+rVV10 of a compound with moments on an open d shell can be several times too narrow.", "The magnetic orders were compared without spin–orbit coupling, which is strong on Pt, and can change which is lowest.", "r²SCAN+rVV10 can choose the wrong magnetic order, or give one to a crystal that really has none."], "caution": "Some of these results are doubtful; see the notes after them.", "values": {"refractive_index_at_long_wavelengths": 1.97, "electronic_permittivity": 3.88, "refractive_index_at_589_nm": 1.93, "refractive_index_at_589_nm_by_polarisation": {"along a": 1.89, "along b": 2.01, "along c": 1.87}, "birefringence_at_long_wavelengths": 0.083, "birefringence_at_589_nm": 0.134, "abbe_number": null, "onset_of_direct_absorption_at_1_per_μm_eV": 1.71, "onset_above_band_gap_eV": 0.07, "onset_of_direct_absorption_at_10_per_μm_eV": 1.79, "direct_absorption_at_589_nm_per_μm": 0.44, "efficiency_of_an_ideal_solar_cell_0.5_μm_thick_by_direct_absorption_percent": 10.4}, "structure": {"cell": {"a": 6.145, "b": 10.851, "c": 4.766}, "sites": [["Fr", "2a", 0, 0, 0], ["Rb", "4g", 0.4286, 0.2258, 0], ["Pt", "2c", 0, 0.5, 0], ["O", "4g", 0.2243, 0.6253, 0]], "relaxed_in": "r²SCAN+rVV10", "starting_structure": "a guess, made by putting other elements into another crystal's structure, with its cell estimated from like compounds, by learned potentials and a fit to DFT's volumes"}, "ground_state": {"method": "r²SCAN+rVV10", "program": "dft", "energy_above_hull_meV_per_atom": 2, "magnetic_order": "antiferromagnetic", "kind_of_order_is_decided_in_this_method": false}, "notes_on_the_results": {"notes": ["Every transition is moved up by 1.34 eV, which makes the least direct gap 1.71 eV, as in HSE06. The band gap in HSE06 is 1.64 eV, and without phonons nothing is absorbed between the two.", "The transition across r²SCAN+rVV10's least direct gap is forbidden or nearly so: its Kane energy 2|p|²/m is under 0.01 eV. The first transition at that point whose mean Kane energy is 1 eV or more lies 2.30 eV higher. But absorption is strong just above that gap, so the transition across the least direct gap doesn't describe the edge.", "The polarisations' onsets lie close together: their spread, from where one reaches 1 per μm to where all do, is 0.06 eV.", "Up to 9 eV, the mean ε₂, smoothed by 0.1 eV, has peaks of 1.1 at 1.8 eV, 4.1 at 4.2 eV and 3.9 at 5.5 eV.", "Light of 589 nm lies above the direct gap, so the index there is the real part of a complex one, which we haven't tested and which can change fast with the wavelength. The mean index rises by 0.4176 from 656 to 486 nm, for an Abbe number of 2.2, which doesn't count, since the crystal absorbs at or near those wavelengths.", "Sunlight (AM1.5G) offers 24.4 mA/cm² above the band gap of 1.64 eV, of which a film 500 nm thick on a mirror, with no reflection at its front, absorbs 8.6 by direct transitions. With only the radiative loss of a perfect absorber with that gap, a film's efficiency would be 10.4%. That is as uncertain as the absorption near the edge.", "The shift exceeds the gap that it corrects, so the strength of the absorption near the edge is uncertain. Where that absorption is strong, the index is uncertain too, even at long wavelengths. In a magnet one shift for all transitions is crude, and those within an ion's own shell, which colour many such crystals, are missing. If p, d or f levels of Pt form a band edge, spin–orbit coupling mixes them, which can brighten a weak or forbidden transition, though not one that parity forbids.", "HSE06 can hold up moments and open a false gap in a compound of a 4d or 5d metal that is really a metal, as many ruthenates and molybdates are.", "The remaining notes are on the crystal's structure and ground state.", "The magnetic order is undecided, since the lowest states are too close to rank with confidence.", "The gap depends on the order: in r²SCAN+rVV10 and on the same k-points, another state, with a net moment of 1.0 μB per formula unit, has a gap that is 0.08 eV narrower.", "The ground state's band edges weren't searched for again with spin–orbit coupling, so its gap with that may be too wide."]}, "run_times": {"this_property": ["HSE06 single point with band energies (24 atoms, 8 k-points, bands at 1 k-point, spin-polarised): 46 s on 32 vCPUs (Intel Xeon).", "r²SCAN+rVV10 single point with independent-particle optics, 2 runs (24 atoms, 60 k-points, spin-polarised): 1.9 min (1 k-point for the optics, 51 empty bands) and 59 min (134 empty bands, k·p interpolation between the k-points) on 16 vCPUs (Intel Xeon).", "Together these used 17 vCPU-hours."]}}